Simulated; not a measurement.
{"formula": "PdPt4Zn", "space_group": "P-1", "property": "Bader charges", "method": {"name": "r²SCAN, with Bader's analysis of the density", "program": "our DFT code", "known_error": "In our tests on over 100 crystals, our DFT code's and VASP's mean charges of an element differed by 0.01 e in the median, and by about 0.3 e at most, in perchlorates, where our DFT code's match a calculation with all the electrons."}, "notes": ["Sites are numbered by element in the order of the structure's list, and are given only where an element's atoms differ by 0.05 e or more.", "A Bader charge is not an oxidation state: in a salt it's usually smaller, and in an alloy it also counts how the atoms share the space.", "Our own script averages the atoms' charges, and gives any maximum of the density on a bond between two like atoms of a non-metal or metalloid to those atoms.", "Electrons between the atoms, as in an electride, count as an atom's unless the density has a maximum there.", "The values leave out spin–orbit coupling."], "values": {"mean_charges_e": {"Pd": 0.12, "Pt": -0.21, "Zn": 0.74}, "charges_of_unlike_sites_e": {"Pt1": -0.18, "Pt2": -0.29, "Pt3": -0.15, "Pt4": -0.24}, "mean_basin_volumes_Å3": {"Pd": 14.0, "Pt": 16.4, "Zn": 10.1}}, "structure": {"cell": {"a": 4.765, "b": 4.812, "c": 8.289, "alpha": 90.56, "beta": 106.62, "gamma": 99.69}, "sites": [["Pd", "2i", 0.2497, 0.1237, 0.4575], ["Pt", "2i", 0.237, 0.6219, 0.2813], ["Pt", "2i", 0.2481, 0.1309, 0.1232], ["Pt", "2i", 0.252, 0.6235, 0.6278], ["Pt", "2i", 0.2629, 0.1359, 0.7979], ["Zn", "2i", 0.2503, 0.6346, 0.9552]], "relaxed_in": "r²SCAN", "starting_structure": "a calculated one from the Alexandria database"}, "ground_state": {"method": "r²SCAN", "program": "our DFT code", "energy_above_hull_meV_per_atom": 56, "magnetic_order": "none"}, "run_times": {"this_property": ["Our DFT code, r²SCAN single point with Bader charges (12 atoms, 550 k-points): 44 s on 16 vCPUs (Intel Xeon)."]}}